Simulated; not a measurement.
{"reaction": "ZnCl(SMe) → ZnCl + SMe", "what": "Loss of SMe from chloro(methanethiolato)zinc as a radical, in the gas", "ligands": {"SMe": "methanethiolato"}, "about": "Each species is calculated as one uncharged molecule in vacuum, in its lowest form found, whatever its form in a real solid, liquid or vapour. Molecules are chosen to fill series, and some have never been made.", "series": ["Loss of SMe from MCl(SMe) as a radical, in the gas", "Loss of X from ZnClX as a radical, in the gas", "Loss of SMe from Zn(SMe)Z as a radical, in the gas"], "method": {"program": "The DFT code, in Gaussian basis sets, with all electrons and scalar relativity (X2C).", "structures": "Shapes, conformers and spins were searched with the learned potential OrbMol-v2. The lowest few of each spin were then relaxed in PBE0-D3(BJ), which also gave the harmonic vibrations. That used x2c-TZVPPall on C and H, and the energies' basis on other atoms.", "energies": "Single points on those structures, each with a search for lower electronic states, in x2c-TZVPPall (quadruple zeta from K on) with added diffuse functions, and with no counterpoise correction. Open shells are unrestricted, and so is a singlet where that lowers it. Each species has the spin that is lowest in ωB97M-V, which is the main method. ωB97M(2) is a double hybrid.", "CCSD(T)": "On restricted Hartree–Fock orbitals, in x2c-TZVPPall, plus MP2's change on going to x2c-QZVPPall with added diffuse functions. Hf to Hg instead have cc-pwCVTZ-PP and cc-pwCVQZ-PP, with core potentials. The valence is correlated, with any shells just under it, and the rest is frozen. It isn't extrapolated to a complete basis.", "thermal_terms": "An ideal gas at 1 bar, of rigid rotors with PBE0-D3(BJ)'s unscaled harmonic vibrations. The entropy of modes under about 100 cm⁻¹ is damped by Grimme's formula. Only one conformer counts, so entropies and free energies of floppy molecules are rough. All the methods share these terms, and the spin–orbit shift.", "charges_and_bond_orders": "Intrinsic charges and spin populations come from the DFT code's own form of intrinsic atomic orbitals, and bond orders are Wiberg–Mayer indices in similar orbitals.", "spin_orbit_coupling": "Only degenerate radicals' first-order lowering is counted, from their PBE0 orbitals, or for a free atom from the DFT code's built-in PBE atom."}, "check_against_measurements": "This reaction counts as unchecked, as the check had too few cases like it. On 36 measured main-group bond enthalpies (nearly all to H, halogens or alkyls, and none of them to Ga or In), ωB97M-V is off by a mean of 10 kJ/mol (3.1%), and passes the marks that were set beforehand.", "check_of_the_search": "Of 139 random reactions that were searched again, with 2.5 times the effort and other random starts, 0 of 263 species and 2 of 32 saddles came out over 4 kJ/mol lower. The largest fall in a barrier was 41 kJ/mol (13%). The reaction enthalpies moved by a mean of 0.1 kJ/mol (0.04%). That leaves out 1 whose repeat hadn't ended.", "products_less_reactants": {"enthalpy_at_298_K_kJ_per_mol": {"ωB97M-V": 317.5, "PBE0-D3(BJ)": 309.2, "r²SCAN-D4": 309.4, "ωB97M(2)": 320.2, "CCSD(T)": 327.0}, "agreement": "The 5 values agree on its sign. They span 18 kJ/mol, or 6% of ωB97M-V's.", "its_parts_kJ_per_mol": {"ωB97M-V electronic energy": 328.3, "spin–orbit shift": -2.2, "PBE0-D3(BJ) zero-point energy": -10.2, "heating to 298 K": 1.7}, "PBE0-D3(BJ)_entropy_at_298_K_J_per_mol_K": 145, "ωB97M-V_Gibbs_energy_at_1_bar_kJ_per_mol": {"298 K": 274, "500 K": 243, "700 K": 213}, "D3(BJ)_dispersion's_part_of_PBE0's_value_kJ_per_mol": 6.2}, "the_broken_bond_in_PBE0-D3(BJ)": {"ligand": "SMe", "distances_Å": {"Zn–S": 2.133}, "bond_order": 0.63, "relaxed_force_constant_N_per_m": 227, "ligand's_intrinsic_charge_e": -0.55, "ligand's_Bader_charge_e": -0.38, "electronic_energy_to_part_the_unrelaxed_fragments_kJ_per_mol": 323, "their_relaxation_afterwards_kJ_per_mol": {"the rest": -2, "the ligand": -2}}, "ceilings_on_the_rate": {"method": "A rough ceiling, as no path was searched: the equilibrium constant, times the rate at which the two products would rejoin if every collision of hard spheres 5 Å across did so, and at most kT/h. A barrier to rejoining, a change of spin or the need to line up makes the real rate lower, perhaps by powers of ten. It's the forward rate alone, in the high-pressure limit, so a small molecule at a reactor's pressure can be far slower, and a surface far faster. The rates aren't checked against measurements, and an error of 10 kJ/mol changes one 8-fold at 300 °C. The methods share their entropies, whose error can be tenfold too, and isn't in the spread.", "200 °C": {"log10_of_the_rate_per_s": {"ωB97M-V": -17.5, "PBE0-D3(BJ)": -16.6, "r²SCAN-D4": -16.6, "ωB97M(2)": -17.8, "CCSD(T)": -18.5}, "spread_across_methods_in_powers_of_ten": 2.0, "in_ωB97M-V": {"set_by": "the products' parting", "ΔH_kJ_per_mol": 317, "log10_of_the_prefactor_of_exp(−ΔH/RT)_per_s": 17.5}}, "300 °C": {"log10_of_the_rate_per_s": {"ωB97M-V": -11.4, "PBE0-D3(BJ)": -10.6, "r²SCAN-D4": -10.6, "ωB97M(2)": -11.6, "CCSD(T)": -12.2}, "spread_across_methods_in_powers_of_ten": 1.6, "in_ωB97M-V": {"set_by": "the products' parting", "ΔH_kJ_per_mol": 316, "log10_of_the_prefactor_of_exp(−ΔH/RT)_per_s": 17.4}}, "400 °C": {"log10_of_the_rate_per_s": {"ωB97M-V": -7.1, "PBE0-D3(BJ)": -6.4, "r²SCAN-D4": -6.4, "ωB97M(2)": -7.3, "CCSD(T)": -7.8}, "spread_across_methods_in_powers_of_ten": 1.4, "in_ωB97M-V": {"set_by": "the products' parting", "ΔH_kJ_per_mol": 316, "log10_of_the_prefactor_of_exp(−ΔH/RT)_per_s": 17.4}}}, "species": [{"species": "ZnCl(SMe)", "name": "chloro(methanethiolato)zinc", "formula": "CH3ClSZn", "spin": "singlet", "starts_relaxed": {"by the learned potential": 32, "by DFT, until clearly higher": 3}, "in_PBE0-D3(BJ)": {"bonds_to_the_centre": [{"ligand": "Cl", "count": 1, "distances_Å": {"Zn–Cl": 2.082}, "bond_order": 0.46, "relaxed_force_constant_N_per_m": 254, "ligand's_intrinsic_charge_e": -0.7}, {"ligand": "SMe", "count": 1, "distances_Å": {"Zn–S": 2.133}, "bond_order": 0.63, "relaxed_force_constant_N_per_m": 227, "ligand's_intrinsic_charge_e": -0.55}], "angles_degrees": {"Cl–Zn–S": [179]}, "centre's_charge_e": {"intrinsic": 1.25, "Bader": 0.96}, "dipole_moment_D": 2.15, "highest_filled_level_eV": -7.12, "orbital_gap_eV": 5.88, "zero_point_energy_kJ_per_mol": 105.8, "entropy_at_298_K_J_per_mol_K": 344, "strongest_harmonic_infrared_bands_[cm⁻¹,km/mol]": [[493, 73], [980, 8], [1349, 11], [1476, 14], [3071, 20]], "atoms_Å": "Zn 0.000 0.000 0.000; Cl 1.653 -1.259 -0.126; C -1.098 2.613 1.207; S -1.703 1.278 0.118; H -0.832 2.239 2.193; H -0.256 3.141 0.766; H -1.928 3.309 1.311"}}, {"species": "ZnCl", "name": "zinc monochloride", "formula": "ClZn", "spin": "doublet", "⟨S²⟩_in_ωB97M-V": 0.753, "starts_relaxed": {"by the learned potential": 8, "by DFT, until clearly higher": 1}, "in_PBE0-D3(BJ)": {"bonds_to_the_centre": [{"ligand": "Cl", "count": 1, "distances_Å": {"Zn–Cl": 2.141}, "bond_order": 0.5, "relaxed_force_constant_N_per_m": 191, "ligand's_intrinsic_charge_e": -0.76}], "centre's_charge_e": {"intrinsic": 0.76, "Bader": 0.58}, "centre's_intrinsic_spin_population": 0.76, "dipole_moment_D": 2.68, "highest_filled_level_eV": -6.67, "orbital_gap_eV": 3.07, "zero_point_energy_kJ_per_mol": 2.2, "entropy_at_298_K_J_per_mol_K": 244, "strongest_harmonic_infrared_bands_[cm⁻¹,km/mol]": [[376, 42]], "atoms_Å": "Zn 0.000 0.000 0.000; Cl 0.016 0.738 2.009"}}, {"species": "SMe", "name": "methanethiyl radical", "formula": "CH3S", "smiles": "C[S]", "spin": "doublet", "⟨S²⟩_in_ωB97M-V": 0.753}], "run_times": ["search over shapes, conformers and spins, with the learned potential OrbMol-v2, 3 runs (2 to 7 atoms): 11 to 18 s each on 4 vCPUs (AMD EPYC, Intel Xeon).", "PBE0-D3(BJ) relaxations and vibrations, in the DFT code, 3 runs (2 to 7 atoms): 14 to 203 s each on 4 vCPUs (AMD EPYC).", "single points in four functionals, with PBE0's charges and bond orders, in the DFT code, 3 runs (2 to 7 atoms): 10 to 69 s each on 4 vCPUs (AMD EPYC).", "CCSD(T) in a triple-zeta basis, and MP2 in a quadruple-zeta one, in the DFT code (7 atoms): 48 s on 8 vCPUs (AMD EPYC).", "CCSD(T) in a triple-zeta basis, and MP2 in a quadruple-zeta one, in the DFT code, 2 runs (2 to 5 atoms): 9 to 15 s each on 4 vCPUs (AMD EPYC).", "PBE0-D3(BJ) single points of the two unrelaxed fragments, in the DFT code (2 atoms): 9 s on 4 vCPUs (AMD EPYC)."]}